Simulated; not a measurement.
{"material": "Na(110) on WSi₂(101) (molybdenum disilicide structure)", "family": "metal films on silicides and a germanide", "design": {"metal": "Na(110)", "substrate": "WSi2(101)"}, "interface": "Na(110) on WSi₂(101) (molybdenum disilicide structure)", "metal_structure": "bcc", "model": "A clean film on a clean face, at 0 K. It is strained to a common cell with at least six of its atoms to a layer, and never to a smaller one or a multiple of that, even where the two lattices match, so it usually meets the face at many different sites. The work of adhesion is the work to part them, or twice the metal's surface energy if that is less. The contact angle follows from it by the Young–Dupré equation.", "method": "r²SCAN+rVV10 with PAW at 450 eV, in the DFT code. The learned potential PET-MAD searched for the face's reconstruction and the film's placing, and DFT relaxed the lowest that it found, with the ceramic's lower half held and the film's outer layers rigid. There is no dipole correction. Each material's crystal and surface energy, and an insulator's band edges, were calculated once beforehand, and aren't among this design's timed runs.", "check_against_measurements": {"summary": "No measurement of wetting was found for these crystals, so the values are unchecked. On insulating oxides and halides, the same method's changes were 0.73 J/m² off, against 0.84 for predicting none.", "properties": {}}, "caution": "Some of these results are doubtful; see the notes after them.", "work_of_adhesion_J_per_m2": 0.53, "work_to_part_J_per_m2": 1.67, "work_to_part_before_sides_relax_J_per_m2": 1.84, "work_to_part_by_PET_MAD_J_per_m2": 1.32, "given_back_as_sides_relax_J_per_m2": {"film": 0.16, "ceramic": 0.01}, "contact_angle_degrees": 0, "metal_surface_energy_J_per_m2": 0.26, "ceramic_surface_energy_mean_of_both_faces_J_per_m2": 2.57, "first_layer_above_highest_ceramic_atom_angstrom": 2.03, "first_layer_to_nearest_ceramic_atom": {"Na–Si": {"least_angstrom": 2.77, "mean_angstrom": 2.97, "film_atoms": 10, "film_atoms_near_the_least": 10, "near_means_within_angstrom": 0.35}, "Na–W": {"least_angstrom": 3.27, "mean_angstrom": 3.42, "film_atoms": 10, "film_atoms_near_the_least": 9, "near_means_within_angstrom": 0.35}}, "in_the_top_angstrom_of_a_cell_of_the_bare_face": "1 Si and 1 W", "area_angstrom2": 121.6, "film_principal_strains": [0.0067, -0.036], "angle_as_laid_between_film_shortest_in_plane_bond_and_face_shortest_repeat_degrees": 13.4, "k_mesh": [3, 2, 1], "crystals": ["WSi₂ is indexed in I4/mmm, with a = 3.205 Å, c = 7.796 Å, as DFT relaxed it. It started from the Crystallography Open Database's entry 1532195, which PET-MAD relaxed first."], "structure_relaxed_by_PET_MAD": {"cell_angstrom": [[-10.157, -2.996, 0.0], [-0.049, -11.984, 0.0], [0.0, 0.0, 30.037]], "elements": ["Si", "Si", "Si", "Si", "Si", "Si", "Si", "Si", "Si", "W", "W", "W", "W", "W", "W", "W", "W", "W", "Si", "Si", "Si", "Si", "Si", "Si", "Si", "Si", "Si", "Si", "Si", "Si", "Si", "Si", "Si", "Si", "Si", "Si", "W", "W", "W", "W", "W", "W", "W", "W", "W", "Si", "Si", "Si", "Si", "Si", "Si", "Si", "Si", "Si", "Si", "Si", "Si", "Si", "Si", "Si", "Si", "Si", "Si", "W", "W", "W", "W", "W", "W", "W", "W", "W", "Si", "Si", "Si", "Si", "Si", "Si", "Si", "Si", "Si", "Na", "Na", "Na", "Na", "Na", "Na", "Na", "Na", "Na", "Na", "Na", "Na", "Na", "Na", "Na", "Na", "Na", "Na", "Na", "Na", "Na", "Na", "Na", "Na", "Na", "Na", "Na", "Na", "Na", "Na", "Na", "Na", "Na", "Na", "Na", "Na", "Na", "Na", "Na", "Na"], "positions_angstrom": [[-7.823, -10.742, 5.5], [-2.175, -7.746, 5.5], [-6.684, -7.746, 5.5], [-1.035, -4.75, 5.5], [-5.544, -4.75, 5.5], [-10.053, -4.75, 5.5], [-4.405, -1.754, 5.5], [-8.962, -13.738, 5.5], [-3.314, -10.742, 5.5], [-5.603, -9.873, 6.45], [-10.112, -9.873, 6.45], [-4.464, -6.877, 6.45], [-8.973, -6.877, 6.45], [-3.324, -3.881, 6.45], [-7.833, -3.881, 6.45], [-2.185, -0.885, 6.45], [-6.743, -12.869, 6.45], [-1.094, -9.873, 6.45], [-7.89, -9.003, 7.328], [-2.241, -6.007, 7.328], [-6.75, -6.007, 7.328], [-1.102, -3.011, 7.328], [-5.611, -3.011, 7.328], [-10.12, -3.011, 7.328], [-4.52, -11.999, 7.328], [-9.029, -11.999, 7.328], [-3.381, -9.003, 7.328], [-6.771, -11.143, 8.339], [-1.122, -8.147, 8.339], [-5.631, -8.147, 8.339], [-10.14, -8.147, 8.339], [-4.492, -5.151, 8.339], [-9.001, -5.151, 8.339], [-3.353, -2.155, 8.339], [-7.91, -14.139, 8.339], [-2.262, -11.143, 8.339], [-4.509, -10.288, 9.342], [-9.018, -10.288, 9.342], [-3.37, -7.292, 9.342], [-7.878, -7.292, 9.342], [-2.23, -4.296, 9.342], [-6.739, -4.296, 9.342], [-1.091, -1.3, 9.342], [-5.648, -13.284, 9.342], [-10.157, -13.284, 9.342], [-6.762, -9.425, 10.344], [-1.125, -6.434, 10.344], [-5.637, -6.428, 10.355], [-10.146, -6.432, 10.353], [-4.497, -3.438, 10.358], [-9.0, -3.44, 10.354], [-3.396, -12.428, 10.352], [-7.904, -12.427, 10.344], [-2.258, -9.427, 10.351], [-5.632, -11.569, 11.32], [-10.149, -11.578, 11.313], [-4.497, -8.569, 11.326], [-9.011, -8.57, 11.31], [-3.375, -5.58, 11.342], [-7.882, -5.586, 11.347], [-2.23, -2.59, 11.344], [-6.732, -2.582, 11.338], [-1.129, -11.574, 11.332], [-7.893, -10.705, 12.249], [-2.248, -7.707, 12.27], [-6.772, -7.72, 12.268], [-1.129, -4.736, 12.269], [-5.638, -4.723, 12.291], [-10.141, -4.729, 12.277], [-4.487, -1.721, 12.274], [-9.041, -13.7, 12.267], [-3.387, -10.704, 12.265], [-5.654, -9.838, 13.184], [0.01, -6.866, 13.144], [-4.557, -6.865, 13.21], [-9.094, -6.902, 13.21], [-3.423, -3.86, 13.223], [-7.935, -3.832, 13.193], [-2.265, -0.839, 13.198], [-6.81, -12.796, 13.189], [-1.156, -9.829, 13.201], [-7.658, -9.036, 15.14], [-4.178, -5.399, 15.737], [-5.99, -14.781, 15.121], [-4.491, -11.925, 15.114], [-3.281, -8.892, 15.115], [-1.15, -6.08, 15.512], [-7.306, -5.874, 15.179], [-1.364, -14.91, 15.099], [-0.106, -11.937, 15.112], [-9.004, -11.978, 15.106], [-8.602, -8.123, 18.523], [-6.455, -5.09, 18.66], [-8.442, -14.12, 18.439], [-6.495, -11.146, 18.386], [-4.578, -8.104, 18.456], [-2.35, -5.126, 18.744], [-0.273, -2.098, 18.551], [-4.349, -14.16, 18.447], [-2.407, -11.131, 18.403], [-0.431, -8.191, 18.502], [-6.465, -8.049, 21.561], [-4.424, -5.053, 21.561], [-6.489, -14.042, 21.561], [-4.448, -11.045, 21.561], [-2.407, -8.049, 21.561], [-0.366, -5.053, 21.561], [-8.482, -5.053, 21.561], [-2.431, -14.042, 21.561], [-0.39, -11.045, 21.561], [-8.506, -11.045, 21.561], [-8.494, -8.049, 24.537], [-6.453, -5.053, 24.537], [-8.518, -14.042, 24.537], [-6.477, -11.045, 24.537], [-4.436, -8.049, 24.537], [-2.395, -5.053, 24.537], [-0.354, -2.057, 24.537], [-4.46, -14.042, 24.537], [-2.419, -11.045, 24.537], [-0.378, -8.049, 24.537]]}, "structure_relaxed_by_DFT": {"cell_angstrom": [[-10.157, -2.996, 0.0], [-0.049, -11.984, 0.0], [0.0, 0.0, 30.037]], "elements": ["Si", "Si", "Si", "Si", "Si", "Si", "Si", "Si", "Si", "W", "W", "W", "W", "W", "W", "W", "W", "W", "Si", "Si", "Si", "Si", "Si", "Si", "Si", "Si", "Si", "Si", "Si", "Si", "Si", "Si", "Si", "Si", "Si", "Si", "W", "W", "W", "W", "W", "W", "W", "W", "W", "Si", "Si", "Si", "Si", "Si", "Si", "Si", "Si", "Si", "Si", "Si", "Si", "Si", "Si", "Si", "Si", "Si", "Si", "W", "W", "W", "W", "W", "W", "W", "W", "W", "Si", "Si", "Si", "Si", "Si", "Si", "Si", "Si", "Si", "Na", "Na", "Na", "Na", "Na", "Na", "Na", "Na", "Na", "Na", "Na", "Na", "Na", "Na", "Na", "Na", "Na", "Na", "Na", "Na", "Na", "Na", "Na", "Na", "Na", "Na", "Na", "Na", "Na", "Na", "Na", "Na", "Na", "Na", "Na", "Na", "Na", "Na", "Na", "Na"], "positions_angstrom": [[-7.823, -10.742, 5.5], [-2.175, -7.746, 5.5], [-6.684, -7.746, 5.5], [-1.035, -4.75, 5.5], [-5.544, -4.75, 5.5], [-10.053, -4.75, 5.5], [-4.405, -1.754, 5.5], [-8.962, -13.738, 5.5], [-3.314, -10.742, 5.5], [-5.603, -9.873, 6.45], [-10.112, -9.873, 6.45], [-4.464, -6.877, 6.45], [-8.973, -6.877, 6.45], [-3.324, -3.881, 6.45], [-7.833, -3.881, 6.45], [-2.185, -0.885, 6.45], [-6.743, -12.869, 6.45], [-1.094, -9.873, 6.45], [-7.89, -9.003, 7.328], [-2.241, -6.007, 7.328], [-6.75, -6.007, 7.328], [-1.102, -3.011, 7.328], [-5.611, -3.011, 7.328], [-10.12, -3.011, 7.328], [-4.52, -11.999, 7.328], [-9.029, -11.999, 7.328], [-3.381, -9.003, 7.328], [-6.771, -11.143, 8.339], [-1.122, -8.147, 8.339], [-5.631, -8.147, 8.339], [-10.14, -8.147, 8.339], [-4.492, -5.151, 8.339], [-9.001, -5.151, 8.339], [-3.353, -2.155, 8.339], [-7.91, -14.139, 8.339], [-2.262, -11.143, 8.339], [-4.509, -10.288, 9.342], [-9.018, -10.288, 9.342], [-3.37, -7.292, 9.342], [-7.878, -7.292, 9.342], [-2.23, -4.296, 9.342], [-6.739, -4.296, 9.342], [-1.091, -1.3, 9.342], [-5.648, -13.284, 9.342], [-10.157, -13.284, 9.342], [-6.756, -9.428, 10.338], [-1.115, -6.435, 10.34], [-5.624, -6.431, 10.349], [-10.135, -6.435, 10.347], [-4.486, -3.442, 10.351], [-8.993, -3.441, 10.347], [-3.39, -12.428, 10.344], [-7.899, -12.43, 10.339], [-2.252, -9.43, 10.345], [-5.636, -11.567, 11.334], [-10.152, -11.577, 11.331], [-4.5, -8.569, 11.343], [-9.009, -8.568, 11.327], [-3.371, -5.581, 11.356], [-7.879, -5.586, 11.353], [-2.231, -2.59, 11.349], [-6.734, -2.582, 11.346], [-1.134, -11.571, 11.346], [-7.917, -10.699, 12.229], [-2.271, -7.7, 12.252], [-6.788, -7.709, 12.247], [-1.145, -4.722, 12.25], [-5.656, -4.712, 12.266], [-10.163, -4.717, 12.25], [-4.51, -1.713, 12.247], [-9.064, -13.695, 12.244], [-3.41, -10.699, 12.245], [-5.677, -9.836, 13.168], [-0.011, -6.855, 13.125], [-4.57, -6.851, 13.188], [-9.096, -6.876, 13.182], [-3.43, -3.844, 13.192], [-7.95, -3.836, 13.158], [-2.282, -0.845, 13.171], [-6.83, -12.802, 13.159], [-1.178, -9.826, 13.18], [-7.731, -9.04, 15.108], [-4.126, -5.379, 15.727], [-6.006, -14.79, 15.125], [-4.518, -11.959, 15.1], [-3.362, -8.92, 15.088], [-1.156, -6.169, 15.553], [-7.267, -5.886, 15.183], [-1.34, -14.935, 15.105], [-0.104, -11.96, 15.104], [-9.012, -12.001, 15.097], [-8.576, -8.12, 18.482], [-6.463, -5.082, 18.622], [-8.429, -14.125, 18.388], [-6.471, -11.138, 18.311], [-4.528, -8.083, 18.414], [-2.352, -5.112, 18.733], [-0.288, -2.103, 18.514], [-4.352, -14.154, 18.405], [-2.391, -11.124, 18.329], [-0.4, -8.183, 18.463], [-6.465, -8.05, 21.552], [-4.423, -5.054, 21.552], [-6.489, -14.042, 21.552], [-4.448, -11.046, 21.552], [-2.407, -8.05, 21.552], [-0.365, -5.054, 21.552], [-8.481, -5.054, 21.552], [-2.431, -14.042, 21.552], [-0.39, -11.046, 21.552], [-8.506, -11.046, 21.552], [-8.494, -8.05, 24.529], [-6.452, -5.054, 24.529], [-8.518, -14.042, 24.529], [-6.477, -11.046, 24.529], [-4.436, -8.05, 24.529], [-2.394, -5.054, 24.529], [-0.353, -2.058, 24.529], [-4.46, -14.042, 24.529], [-2.419, -11.046, 24.529], [-0.378, -8.05, 24.529]]}, "work_of_adhesion_is_capped": "The calculated work to part is larger than the metal's own work of cohesion, so the work of adhesion is the latter. The work to part is the interface's, and a margin of under about 0.1 J/m² doesn't settle which would break first.", "notes_on_the_results": {"warnings": ["The first layer's atoms have moved sideways against one another by 0.8 Å in rms, so that layer has turned or rearranged under the rest of the film, and the results are for that structure. In PET-MAD this placing takes 1.32 J/m² to part, against a median of 1.32 for all 16."]}, "run_times": ["search of a film's placings with PET-MAD (121 atoms): 61 s on 16 vCPUs (AMD EPYC).", "r²SCAN+rVV10 relaxation of a slab, 5 runs (40 to 121 atoms): 17 to 195 s each on 16 vCPUs (AMD EPYC)."]}